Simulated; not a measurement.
{"formula": "Zr4Mn2Ge5", "space_group": "Ibam", "property": "magnetic ground state among collinear orders", "method": {"name": "r²SCAN", "program": "dft", "known_error": "On metals of V to Ni other than oxides and halides in our tests, it told rightly whether a magnet has a net moment or is an antiferromagnet in 82 of 96, made strong magnets' net moments 14% too large on average, and gave moments to 13 of 22 that have no magnetic order. Its competing phases and elements may have used any of our builds. Put on one zero, their energies agreed within 0.13 meV per atom in nine of ten, but about one magnetic run in fifty ended in another state."}, "notes": ["The moments are spins alone, and a site's is that within a sphere whose radius is about 0.4 of its atom's shortest bond.", "A label such as Ge2 counts that element's sites, in the structure's order.", "Plain r²SCAN's moments in the antiferromagnetic metals that we tested were about right where the measured ones are large, but 1 to 2 μB too high where those are about 2 μB or less. Plain r²SCAN also gives moments, small or large, to many metals that have no magnetic order."], "caution": "Some of these results are doubtful; see the notes after them.", "structure": {"cell": {"a": 8.275, "b": 17.324, "c": 5.407}, "sites": [["Zr", "8j", 0.105, 0.144, 0], ["Zr", "8j", 0.222, 0.442, 0], ["Mn", "8g", 0, 0.3006, 0.25], ["Ge", "4a", 0, 0, 0.25], ["Ge", "8j", 0.1001, 0.585, 0], ["Ge", "8j", 0.2016, 0.7879, 0]], "relaxed_in": "r²SCAN", "starting_structure": "a calculated one from the Alexandria database"}, "values": {"magnetic_order": "antiferromagnetic", "kind_of_order_is_decided_in_this_method": true, "net_moment_μB_per_formula_unit": 0.0, "site_moments_μB": {"Mn": [3.4, -3.4], "Ge2": [0.05, -0.05]}, "list_of_orders": [{"order": "the ground state's order (spins opposed in none of the Mn–Mn pairs at 2.72 Å, all at 4.50 Å and none at 6.89 Å)", "energy_meV_per_magnetic_atom": -38}, {"order": "spins opposed in none of the Mn–Mn pairs at 2.72 Å, half at 4.50 Å and none at 6.89 Å", "energy_meV_per_magnetic_atom": -25}, {"order": "spins opposed in half of the Mn–Mn pairs at 2.72 Å, all at 4.50 Å and half at 6.89 Å", "energy_meV_per_magnetic_atom": -19.7}, {"order": "spins opposed in none of the Mn–Mn pairs at 2.72 Å, half at 4.50 Å and all at 6.89 Å", "energy_meV_per_magnetic_atom": -19.0}, {"order": "parallel spins", "energy_meV_per_magnetic_atom": 0}, {"order": "spins opposed in all of the Mn–Mn pairs at 2.72 Å, all at 4.50 Å and none at 6.89 Å", "energy_meV_per_magnetic_atom": 19.4}]}, "ground_state": {"method": "r²SCAN", "program": "dft", "energy_above_hull_meV_per_atom": 50}, "notes_on_the_results": {"notes": ["By their coarse meshes of k-points, the list's energies can be several meV off.", "Spins are parallel out to 2.70 Å, and opposed in all of the Mn–Mn pairs at 4.49 Å and in all at 5.24 Å. The spins form alternating (100) layers, 4.1 Å apart.", "This is the lowest state found from 17 collinear starts. The list's distances and energies, per Mn, are from rougher runs with fewer k-points, on the structure relaxed from parallel spins. With the two compared states relaxed and with the full k-points, this state lies 44 meV per Mn below parallel spins. The list leaves out further states, from −12.5 up.", "By our own fit to the orders' energies, the couplings compete. So a non-collinear order, which this search leaves out, may be lower."]}}